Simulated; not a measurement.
{"formula": "Zr2Rh4In3", "space_group": "C2/m", "property": "relaxed structure and formation energy", "method": {"name": "r²SCAN", "program": "dft", "known_error": "On alloys and other crystals with few anions or none in our tests, it missed measured formation enthalpies by 0.05 eV per atom and volumes by 1.5% on average. Its competing phases and elements may have used any of our builds. Put on one zero, their energies agreed within 0.13 meV per atom in nine of ten, but about one magnetic run in fifty ended in another state."}, "notes": ["A learned potential took the relaxation's first steps, and DFT finished it. No distortion of lower symmetry was looked for, except any that an order of spins or orbitals brings, so the crystal may be unstable against one.", "The hull is built from a list of measured and predicted phases of these elements, in the same method. Most of those were relaxed by a learned potential and then loosely by DFT, which in a few left the potential's cell as it was.", "In our tests the cohesive energies of 22 transition metals missed by 0.4 eV per atom on average, and a compound carries its elements' errors in proportion.", "The states at the Fermi level are averaged over about 0.1 eV.", "A label such as Rh1 counts that element's sites, in the structure's order.", "The formation energy is relative to ω-Zr (lower in r²SCAN than its usual form), fcc Rh and tetragonal In.", "Our list of phases has no other structure of this formula, so none was compared."], "values": {"formation_energy_eV_per_atom": -0.687, "energy_above_hull_meV_per_atom": 84, "cohesive_energy_eV_per_atom": 5.17, "band_gap_eV": 0.0, "states_at_fermi_level_per_eV_per_atom": 0.3, "unenhanced_sommerfeld_coefficient_mJ_per_K2_per_mol_of_atoms": 0.72, "density_g_per_cm3": 9.88, "volume_Å3_per_atom": 17.52, "magnetic_order": "none", "dimensions_of_bonding": 3, "is_polar": false, "nearest_neighbours_Å": {"Zr–Rh": 2.76, "Rh–In": 2.78}, "neighbours": {"Zr": "7 Rh at 2.76 to 2.93 Å and 5 In (2 at 3.06, 2 at 3.08 and 1 at 3.19 Å)", "Rh1": "3 Zr (2 at 2.79 and 1 at 2.93 Å), 6 In (4 at 2.79 to 2.82 and 2 at 3.18 Å) and 3 Rh (2 at 3.12 and 1 at 3.13 Å)", "Rh2": "4 Zr (1 at 2.76, 2 at 2.79 and 1 at 2.87 Å), 4 In (1 at 2.78, 2 at 2.81 and 1 at 2.84 Å) and 4 Rh (2 at 3.05 and 2 at 3.12 Å)", "In1": "8 Rh (2 at 2.80, 4 at 2.81 and 2 at 2.84 Å) and 4 Zr at 3.06 Å [cuboctahedron]", "In2": "6 Rh (4 at 2.78 to 2.82 and 2 at 3.18 Å), 3 In (1 at 2.78 and 2 at 3.07 Å) and 3 Zr (2 at 3.08 and 1 at 3.19 Å)"}, "lowest_mixture_of_other_formulas": [{"formula": "Rh2ZrIn", "space_group": "I4/mmm", "share_of_atoms": 0.778, "formation_energy_eV_per_atom": -0.85, "structure_is_from": "OQMD"}, {"formula": "RhIn3", "space_group": "P4_2/mnm", "share_of_atoms": 0.148, "formation_energy_eV_per_atom": -0.392, "structure_is_from": "the Materials Project"}, {"formula": "Zr3Rh2In3", "space_group": "P-62m", "share_of_atoms": 0.074, "formation_energy_eV_per_atom": -0.697, "structure_is_by_analogy": true}], "energy_above_that_mixture_meV_per_atom": 84}, "structure": {"cell": {"a": 8.47, "b": 4.317, "c": 8.724, "beta": 98.6}, "sites": [["Zr", "4i", 0.3287, 0, 0.7891], ["Rh", "4i", 0.0145, 0, 0.3232], ["Rh", "4i", 0.3336, 0, 0.1062], ["In", "2a", 0, 0, 0], ["In", "4i", 0.343, 0, 0.4256]], "relaxed_in": "r²SCAN", "before_relaxation": {"source": "a calculated one from the Alexandria database", "space_group": "C2/m", "cell": {"a": 8.574, "b": 4.335, "c": 8.79, "beta": 99}, "sites": [["Zr", "4i", 0.3291, 0, 0.7886], ["Rh", "4i", 0.0132, 0, 0.3241], ["Rh", "4i", 0.3339, 0, 0.1061], ["In", "2a", 0, 0, 0], ["In", "4i", 0.3423, 0, 0.4261]]}}, "notes_on_the_results": {"notes": ["No lower state came from starting with parallel spins."]}, "run_times": {"relaxation_and_ground_state": ["The learned potential PET-MAD, first guess at the structure, which DFT may not use (9 atoms): 13 s on 4 vCPUs (AMD EPYC).", "r²SCAN single point, 2 runs (9 atoms): 11 s (240 k-points, light settings) and 16 s (72 k-points, spin-polarised) on 4 vCPUs (AMD EPYC).", "r²SCAN single point, 3 runs (9 atoms): from 8 s (576 k-points) to 13 s (240 k-points, spin-polarised, light settings) on 16 vCPUs (AMD EPYC), summing to 33 s.", "r²SCAN relaxation (9 atoms, 288 k-points, 5 steps): 14 s on 16 vCPUs (AMD EPYC).", "r²SCAN single point with band energies (9 atoms, 300 k-points, bands at 396 k-points): 20 s on 16 vCPUs (AMD EPYC).", "Together these used 21 vCPU-minutes."]}}